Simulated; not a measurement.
{"formula": "ZrPtSn", "space_group": "F-43m", "property": "band gap", "method": {"name": "HSE06, without phonons or spin–orbit coupling, but for the values that name the coupling", "program": "dft", "known_error": "In our tests on nine compounds of Pd, Pt or Ir without moments, none an oxide, fluoride or chloride, HSE06 missed the measured gap by 0.3 eV on average, either way."}, "notes": ["The change that spin–orbit coupling makes to the gap is from HSE06 made self-consistent with it."], "structure": {"cell": {"a": 6.378}, "sites": [["Zr", "4a", 0, 0, 0], ["Pt", "4c", 0.25, 0.25, 0.25], ["Sn", "4b", 0.5, 0.5, 0.5]], "relaxed_in": "r²SCAN", "starting_structure": "a calculated one from the Materials Project"}, "values": {"band_gap_eV": 1.3, "gap_type": "indirect", "valence_top_at": "Γ", "conduction_bottom_at": "X", "least_direct_gap_eV": 2.15, "least_direct_gap_at": "X", "band_gap_with_spin_orbit_eV": 1.18, "least_direct_gap_with_spin_orbit_eV": 2.19}, "ground_state": {"method": "r²SCAN", "program": "dft", "energy_above_hull_meV_per_atom": 0, "band_gap_eV": 1.12, "band_gap_with_spin_orbit_eV": 0.98, "magnetic_order": "none"}, "run_times": {"this_property": ["HSE06 single point (3 atoms, 6×6×6 k-mesh): 8 s on 16 vCPUs (AMD EPYC).", "HSE06 single point with band energies (3 atoms, 4×4×4 k-mesh, bands at 1 k-point): 6 s on 16 vCPUs (AMD EPYC).", "HSE06+SOC single point with band energies (3 atoms, 4×4×4 k-mesh, bands at 1 k-point): 36 s on 16 vCPUs (AMD EPYC).", "Together these used 13 vCPU-minutes."]}}